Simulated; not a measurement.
{"formula": "NaAgPtF6", "space_group": "P-31c", "property": "orbital make-up of the electronic states", "method": {"name": "r²SCAN, with Löwdin's projections of the states", "program": "our DFT code", "known_error": "In our tests on 61 crystals, our DFT code and VASP agreed within 0.05 eV on a centre and 1 point on a share nine times in ten, but another choice of orbitals often changes a share by 10 to 60% of itself, and typically moves a centre by 0.1 eV, or by 0.3 for an early metal's d and 0.7 for a metal's p."}, "notes": ["Our DFT code projects the states on free atoms' orbitals, made orthogonal by Löwdin's method, and our own script averages over energy, so counts and shares are approximate.", "A shell's centre is the mean energy of the middle 80% of its filled states, over all its element's atoms, and its marks are the means around their 10% and 90% points. Its count includes its share of the bonds, so a formally empty shell has one too.", "What a shell has below the lowest energy that is counted, as in the 2s bands of N, O and F, is left out, so its count can be short.", "Energies are from the valence-band top, and states are counted down to −12 eV. A shell may have gaps between its marks, so its centre is a mean and needn't be a level. Weight in a distant band can pull a mark far out, and the centre too.", "The shares of the highest filled and the lowest empty state are means over any states that are degenerate with them. Those within 0.3 eV can differ, since a flatter band nearby can outweigh that state.", "The rest of the states lies in shells that aren't named, such as most elements' outer s, or in no orbital, as between the atoms. Most metals' empty p shells aren't projected on, so their neighbours' counts and shares take in part of that weight.", "These states are calculated without spin–orbit coupling, which would split Pt 5d.", "The remaining notes are on the crystal's structure and ground state.", "r²SCAN puts Cu's and Ag's filled d levels too high, so such a compound's gap is typically 1 to 2 eV too narrow, and can close."], "structure": {"cell": {"a": 5.687, "c": 9.426}, "sites": [["Na", "2c", "1/3", "2/3", 0.25], ["Ag", "2b", 0, 0, 0], ["Pt", "2d", "2/3", "1/3", 0.25], ["F", "12i", 0.0449, 0.3818, 0.6358]], "relaxed_in": "r²SCAN", "starting_structure": "a calculated one from the Alexandria database"}, "values": {"filled_shells": {"Ag 4d": {"electrons_per_atom": 9.9, "centre_eV": -0.81, "lower_mark_eV": -2.2, "upper_mark_eV": -0.2}, "Pt 5d": {"electrons_per_atom": 7.4, "centre_eV": -3.87, "lower_mark_eV": -7.1, "upper_mark_eV": -0.9}, "F 2p": {"electrons_per_atom": 5.6, "centre_eV": -4.32, "lower_mark_eV": -6.6, "upper_mark_eV": -2.2}}, "shares_within_0.3_eV_of_the_valence_band_top_percent": {"Ag 4d": 72, "F 2p": 19, "Pt 5d": 8, "the rest": 2}, "shares_within_0.3_eV_of_the_conduction_band_bottom_percent": {"Pt 5d": 54, "F 2p": 35, "Ag 4d": 1, "the rest": 11}, "shares_of_the_highest_filled_state_percent": {"Ag 4d": 65, "F 2p": 23, "Pt 5d": 10, "the rest": 1}, "shares_of_the_lowest_empty_state_percent": {"Pt 5d": 54, "F 2p": 31, "the rest": 16}}, "ground_state": {"method": "r²SCAN", "program": "our DFT code", "energy_above_hull_meV_per_atom": 10, "magnetic_order": "none"}, "run_times": {"this_property": ["Our DFT code, r²SCAN single point with density of states (18 atoms, 75 k-points, 726-point k-mesh for the density of states): 16 s on 16 vCPUs (Intel Xeon)."]}}